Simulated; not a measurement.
{"material": "amorphous SiO₂/largely crystalline HfO₂ with an oxide layer of Sc, at 3.6×10¹⁴ cations/cm²", "family": "thinner and thicker dipole layers between amorphous silica and largely crystalline hafnia", "design": {"dopant": "Sc", "codopant": null, "share": 50, "cations": 4}, "added_cations_1e14_per_cm2": {"Sc": 3.63}, "method": "Learned potentials made this structure. NEP89 quenched the two films, and PET-MAD relaxed them, and then, with every mass set to 25 u, melted the middle of the stack at 5000 K, held it at 3200 K for 4.5 ps, cooled it to 1400 K in 9 ps and then to 100 K, and relaxed it. r²SCAN at 500 eV (PAW, Γ point, dipole correction) then relaxed it for up to 12 steps, towards 0.12 eV/Å. Atoms tagged 0 stayed where the potentials put them, and those tagged 2 moved as one body. The undoped stacks' and crystalline oxides' values were calculated beforehand in the DFT code, with the same PAW files. A threshold shift is the vacuum step of a blank, which is the same stack with a layer of HfO₂, less this stack's. The blank's layer has as many cations as this one. What HSE06 adds to the blank is taken from a blank with eight. No cell was tested for whether bonds still join the silica to the hafnia.", "check_against_measurements": "At this dose the method failed its check. With La, Al and Y, mean shifts from the blank were 0.165 V off, where predicting no shift gives 0.166, though the three came out in the measured order. From the stack with no layer, which wasn't the check's zero, they were 0.05 V off. The measured values were interpolated or scaled from other doses, and the other elements and quantities are unchecked at this one. Measured with Sc alone, in other stacks: −0.05 V for a whole film of its oxide, with fixed charge taken out (Adachi et al., ECS Transactions 11(4), 157, 2007).", "limits": "There is no silicon channel, gate metal or fixed charge, and the layer was put at the interface by hand. The potentials have no explicit long-range electrostatics. PET-MAD's energies favour large dipoles more than r²SCAN's do, so it probably exaggerates differences between layers. The slab's free faces can set its gap. The melt's height is fixed by an assumed volume for each oxide, which the added thickness mostly repeats.", "note": "This is one small glass. Its step scatters from glass to glass by 0.6 to 1.2 V, depending on the layer, so only the mean of many is a prediction. A state's shares are as the DFT code divides it among the atoms, and another division would give other shares.", "zero_of_the_shifts": "The blank only adds HfO₂ to HfO₂, which should shift nothing, yet its vacuum step lies 0.21 ± 0.05 V from that of the stack with no layer, for an unknown cause. So the zero of these shifts is unsure by about that much, and those from the blank were mostly more negative than the measured ones. This layer's mean shift is negative from the blank and positive from the stack with no layer, so the calculation doesn't show which way it moves a threshold.", "threshold_shift_of_all_cells_V": {"mean": -0.007, "standard_error": 0.067, "cells": 128, "mean_from_the_stack_with_no_layer": 0.206}, "r2SCAN": {"vacuum_step_hafnia_less_silica_eV": -1.032, "slab_gap_eV": 4.471, "highest_filled_state_shares": {"Si": 0.0, "O": 0.95, "Hf": 0.04, "Sc": 0.0}, "lowest_empty_state_shares": {"Si": 0.0, "O": 0.36, "Hf": 0.36, "Sc": 0.27}, "threshold_shift_V": -0.302, "largest_force_left_eV_per_angstrom": 0.11, "dopants": {"Sc": {"effective_coordination_number": 5.26, "oxygen_bond_angstrom": 2.102, "share_of_its_oxygens_on_Si": 0.33, "share_of_its_oxygens_on_Hf": 0.72}}, "Si_O_Si_bridges": 44, "oxygens_on_one_Si": 8, "O_O_bonds": 0}, "structure_from_the_learned_potentials": {"cell_angstrom": [10.5, 10.5, 28.0], "elements": "Si O O Si Si O O O O Si O O O Si O Si O Si O O O O Si O Si Si Si Si O O Si O O O Si Si Si Si O O O O Si O O O Si O O O O O O O O Si O O O O O O O O O Si O Si O Si O Si O O O Hf O O Hf O Hf Hf Hf O O Hf Hf O Hf O O O Hf O Hf O O O O O Hf Hf O O Hf O Hf O O O O O O Hf Hf O O Hf O O O O O Hf O Hf O O O Hf O Hf O O O Hf Hf O O Hf O O O O Sc O Sc O O O Sc O Sc O", "tags": "0111101011101010110111000111001100110100100001010011111111011110001000012122112121212112222112111121222122111121111221221211222222122112121121211111111111", "positions_angstrom": [[6.169, 8.598, 8.71], [0.646, 9.828, 12.612], [10.097, 3.177, 9.9], [0.598, 8.882, 11.306], [6.557, 3.35, 12.17], [3.147, 6.063, 6.95], [0.953, 7.284, 11.603], [7.966, 6.501, 6.207], [5.617, 7.938, 10.071], [8.52, 5.91, 12.092], [3.564, 6.035, 16.959], [3.481, 0.656, 8.37], [7.167, 3.846, 17.061], [1.668, 5.991, 7.641], [5.453, 6.291, 12.475], [1.436, 3.488, 6.341], [8.771, 1.084, 18.6], [1.524, 9.478, 13.994], [7.749, 8.847, 8.901], [1.019, 8.031, 14.469], [4.939, 1.202, 10.41], [1.92, 9.048, 10.321], [9.06, 3.06, 6.687], [9.16, 4.525, 7.332], [2.323, 1.757, 8.558], [8.588, 1.414, 11.692], [10.424, 3.615, 11.43], [2.153, 7.418, 10.484], [2.502, 4.258, 5.328], [5.231, 5.897, 5.55], [8.732, 7.811, 9.683], [6.55, 2.662, 13.681], [0.892, 1.212, 9.08], [1.892, 6.64, 9.12], [5.022, 7.534, 11.503], [4.566, 8.934, 13.92], [6.396, 6.218, 6.694], [4.631, 5.899, 13.867], [6.425, 4.864, 7.632], [9.197, 1.808, 7.72], [7.456, 2.465, 11.188], [5.918, 7.503, 7.55], [6.14, 3.351, 7.055], [2.119, 2.193, 7.006], [5.834, 2.175, 8.124], [2.998, 2.77, 9.718], [3.899, 4.96, 5.978], [3.534, 7.034, 11.148], [10.445, 3.09, 5.747], [4.702, 3.563, 6.306], [3.113, 9.554, 13.661], [5.234, 8.843, 12.434], [9.711, 5.04, 11.518], [1.418, 3.944, 11.924], [7.384, 4.735, 12.492], [4.054, 2.473, 10.959], [5.179, 3.617, 11.366], [9.087, 0.794, 10.274], [7.493, 2.953, 6.172], [9.788, 2.375, 12.351], [8.072, 6.958, 10.941], [9.784, 8.807, 10.389], [7.961, 0.411, 12.763], [9.209, 6.753, 8.538], [0.376, 6.528, 6.72], [5.028, 0.92, 8.789], [8.798, 6.449, 13.586], [9.854, 1.72, 9.203], [5.696, 10.062, 8.289], [9.309, 6.097, 7.09], [1.32, 4.409, 7.701], [2.442, 3.559, 13.149], [7.23, 10.208, 20.854], [5.501, 1.025, 18.771], [1.976, 2.472, 22.62], [5.48, 3.844, 21.144], [8.268, 6.111, 16.068], [5.662, 6.38, 18.317], [3.732, 6.428, 22.247], [1.832, 8.842, 18.778], [1.98, 3.842, 21.146], [7.087, 0.861, 14.523], [8.979, 9.094, 21.147], [5.422, 3.577, 18.987], [5.482, 5.282, 22.67], [7.104, 2.331, 18.471], [0.167, 7.454, 18.509], [7.228, 7.682, 20.663], [0.232, 6.429, 22.247], [0.227, 7.681, 20.662], [8.979, 7.724, 22.62], [3.753, 0.822, 16.94], [2.085, 10.221, 17.166], [5.481, 0.032, 22.67], [2.031, 4.812, 17.432], [3.305, 2.351, 12.402], [0.361, 5.939, 16.77], [9.026, 3.544, 18.968], [1.977, 7.722, 22.622], [5.608, 5.172, 14.959], [1.979, 9.093, 21.148], [7.231, 6.429, 22.246], [3.724, 7.681, 20.664], [9.121, 3.614, 15.271], [0.23, 1.18, 22.244], [0.23, 10.207, 20.856], [0.214, 2.082, 18.642], [7.202, 8.911, 17.071], [3.727, 8.831, 16.999], [3.385, 4.872, 13.544], [0.226, 2.431, 20.66], [1.915, 6.303, 18.825], [0.218, 0.708, 17.14], [9.14, 4.633, 17.183], [7.298, 7.519, 18.562], [8.98, 0.032, 22.67], [3.723, 2.431, 20.661], [3.731, 7.422, 18.441], [0.231, 4.958, 20.857], [1.98, 0.031, 22.671], [8.925, 0.554, 15.262], [5.477, 2.474, 22.616], [2.032, 1.047, 18.768], [5.409, 10.085, 17.297], [1.982, 5.281, 22.672], [3.73, 1.18, 22.245], [8.977, 2.474, 22.616], [3.73, 4.957, 20.857], [5.477, 7.723, 22.618], [8.98, 3.845, 21.144], [0.407, 3.33, 17.045], [7.23, 1.18, 22.243], [3.729, 10.207, 20.857], [6.856, 1.024, 16.649], [1.967, 3.572, 19.059], [5.479, 9.095, 21.146], [3.758, 2.194, 18.544], [7.225, 2.433, 20.66], [5.444, 8.828, 18.993], [8.882, 10.165, 17.157], [8.981, 5.282, 22.67], [9.018, 8.86, 19.031], [7.231, 4.96, 20.854], [4.326, 7.403, 14.458], [7.639, 4.832, 14.662], [8.939, 6.272, 18.603], [0.087, 2.072, 15.259], [1.601, 3.031, 14.407], [3.628, 3.527, 17.042], [1.371, 0.103, 15.149], [10.003, 7.122, 15.265], [10.154, 8.53, 16.796], [5.255, 4.792, 17.093], [5.568, 9.914, 14.825]]}, "structure_after_r2SCAN": {"cell_angstrom": [10.5, 10.5, 28.0], "elements": "Si O O Si Si O O O O Si O O O Si O Si O Si O O O O Si O Si Si Si Si O O Si O O O Si Si Si Si O O O O Si O O O Si O O O O O O O O Si O O O O O O O O O Si O Si O Si O Si O O O Hf O O Hf O Hf Hf Hf O O Hf Hf O Hf O O O Hf O Hf O O O O O Hf Hf O O Hf O Hf O O O O O O Hf Hf O O Hf O O O O O Hf O Hf O O O Hf O Hf O O O Hf Hf O O Hf O O O O Sc O Sc O O O Sc O Sc O", "tags": "0111101011101010110111000111001100110100100001010011111111011110001000012122112121212112222112111121222122111121111221221211222222122112121121211111111111", "positions_angstrom": [[6.169, 8.598, 8.71], [0.488, 10.096, 12.319], [10.041, 3.202, 9.846], [0.626, 9.056, 11.102], [6.453, 3.557, 11.922], [3.147, 6.063, 6.95], [0.895, 7.463, 11.522], [7.966, 6.501, 6.207], [5.6, 7.957, 10.064], [8.489, 6.026, 11.97], [3.177, 6.375, 16.733], [3.481, 0.656, 8.37], [6.794, 4.18, 16.842], [1.668, 5.991, 7.641], [5.39, 6.49, 12.53], [1.436, 3.488, 6.341], [8.368, 1.452, 18.358], [1.227, 9.781, 13.784], [7.749, 8.847, 8.901], [0.672, 8.361, 14.263], [4.892, 1.276, 10.405], [2.032, 9.11, 10.235], [9.06, 3.06, 6.687], [9.16, 4.525, 7.332], [2.323, 1.757, 8.558], [8.434, 1.543, 11.608], [10.334, 3.677, 11.359], [2.139, 7.472, 10.449], [2.502, 4.258, 5.328], [5.231, 5.897, 5.55], [8.806, 7.889, 9.602], [6.298, 2.915, 13.431], [0.892, 1.212, 9.08], [1.892, 6.64, 9.12], [4.931, 7.649, 11.475], [4.245, 9.166, 13.761], [6.396, 6.218, 6.694], [4.35, 6.13, 13.777], [6.425, 4.864, 7.632], [9.197, 1.808, 7.72], [7.398, 2.645, 11.006], [5.918, 7.503, 7.55], [6.14, 3.351, 7.055], [2.119, 2.193, 7.006], [5.834, 2.175, 8.124], [2.947, 2.819, 9.659], [3.899, 4.96, 5.978], [3.489, 7.025, 11.129], [10.445, 3.09, 5.747], [4.702, 3.563, 6.306], [2.819, 9.822, 13.483], [4.977, 9.032, 12.311], [9.681, 5.127, 11.455], [1.361, 3.958, 11.734], [7.272, 4.93, 12.243], [4.006, 2.58, 10.888], [5.089, 3.805, 11.096], [9.027, 0.846, 10.269], [7.493, 2.953, 6.172], [9.635, 2.489, 12.324], [8.144, 7.152, 10.89], [9.924, 8.941, 10.055], [7.658, 0.584, 12.612], [9.209, 6.753, 8.538], [0.376, 6.528, 6.72], [5.028, 0.92, 8.789], [8.643, 6.605, 13.45], [9.854, 1.72, 9.203], [5.696, 10.062, 8.289], [9.309, 6.097, 7.09], [1.32, 4.409, 7.701], [2.322, 3.698, 13.033], [6.792, 10.577, 20.588], [5.086, 1.38, 18.509], [1.538, 2.842, 22.353], [5.042, 4.213, 20.878], [7.856, 6.476, 15.854], [5.251, 6.742, 18.112], [3.294, 6.797, 21.981], [1.414, 9.203, 18.538], [1.542, 4.212, 20.88], [6.723, 1.137, 14.318], [8.541, 9.463, 20.88], [5.0, 3.927, 18.731], [5.044, 5.651, 22.404], [6.694, 2.667, 18.223], [-0.236, 7.806, 18.274], [6.79, 8.051, 20.396], [-0.206, 6.798, 21.981], [-0.211, 8.05, 20.396], [8.542, 8.093, 22.354], [3.337, 1.162, 16.688], [1.667, 10.566, 16.927], [5.044, 0.402, 22.403], [1.627, 5.161, 17.183], [3.315, 2.527, 12.372], [-0.04, 6.292, 16.538], [8.629, 3.91, 18.722], [1.539, 8.092, 22.356], [5.274, 5.408, 14.888], [1.541, 9.462, 20.882], [6.794, 6.798, 21.98], [3.286, 8.05, 20.397], [8.752, 3.957, 15.028], [-0.208, 1.549, 21.978], [-0.208, 10.576, 20.59], [-0.191, 2.451, 18.382], [6.808, 9.266, 16.818], [3.304, 9.169, 16.737], [3.158, 5.087, 13.384], [-0.212, 2.8, 20.394], [1.503, 6.657, 18.573], [-0.185, 1.076, 16.884], [8.736, 4.988, 16.958], [6.891, 7.872, 18.301], [8.542, 0.401, 22.404], [3.285, 2.8, 20.394], [3.322, 7.775, 18.19], [-0.206, 5.327, 20.591], [1.542, 0.4, 22.404], [8.555, 0.905, 15.046], [5.039, 2.843, 22.349], [1.613, 1.4, 18.514], [4.992, 10.431, 17.037], [1.545, 5.65, 22.405], [3.292, 1.549, 21.979], [8.539, 2.843, 22.35], [3.292, 5.326, 20.59], [5.04, 8.092, 22.352], [8.542, 4.214, 20.878], [0.006, 3.692, 16.785], [6.793, 1.549, 21.977], [3.291, 10.576, 20.59], [6.461, 1.366, 16.403], [1.538, 3.931, 18.799], [5.041, 9.464, 20.879], [3.338, 2.532, 18.286], [6.787, 2.802, 20.393], [5.017, 9.192, 18.722], [8.491, 10.516, 16.94], [8.543, 5.652, 22.404], [8.594, 9.226, 18.771], [6.793, 5.329, 20.588], [3.966, 7.639, 14.29], [7.287, 5.167, 14.448], [8.534, 6.636, 18.363], [-0.288, 2.418, 15.009], [1.376, 3.253, 14.247], [3.213, 3.869, 16.8], [1.008, 0.423, 14.9], [9.646, 7.465, 15.07], [9.785, 8.9, 16.568], [4.862, 5.119, 16.934], [5.214, 10.174, 14.653]]}, "run_times": ["melt and quench of 2 cells with the learned potential PET-MAD, 64 runs (154 atoms): 1,883 to 4,346 s each on 4 vCPUs (AMD EPYC, Intel Xeon).", "r²SCAN relaxation, 128 runs (154 atoms): 101 to 874 s each on 16 vCPUs (AMD EPYC, Intel Xeon).", "HSE06 single point, 4 runs (154 atoms): 328 to 434 s each on 16 vCPUs (AMD EPYC)."]}